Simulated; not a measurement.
{"formula": "Mg10FeO11", "space_group": "P-1", "property": "electric field gradients and quadrupole couplings", "method": {"name": "r²SCAN+U (U = 2.5 eV on Fe)", "program": "dft", "known_error": "In our tests on 74 crystals, none a known magnet or with a U, 83 quadrupole couplings lay typically 10% from the measured ones, but small ones can be far off, and in four salts with nearly degenerate d orbitals Fe's Mössbauer splittings were mostly 1.6 to 3 times too large."}, "notes": ["The gradients are for atoms at rest. Vzz is the tensor's principal value of largest size. A coupling is the size of eQVzz/h, for the isotope's tabulated quadrupole moment Q (Stone, IAEA, INDC(NDS)-0833, 2021). A site's number counts its element's sites in the structure's order.", "The gradients are those of the magnetic state, whose order, uneven filling of the orbitals or slight distortion can give a site a gradient or an asymmetry that the structure's symmetry forbids. Where it makes a site's atoms differ, the largest is given. An NQR line leaves out the hyperfine field of that order, which would split it.", "The remaining notes are on the crystal's structure and ground state.", "In our tests on oxides, the gap in r²SCAN with a U missed measured ones by 0.5 eV on average, and was about as often too wide as too narrow.", "r²SCAN+U can choose the wrong magnetic order, or give one to a crystal that really has none."], "caution": "Some of these results are doubtful; see the notes after them.", "structure": {"cell": {"a": 5.175, "b": 6.688, "c": 6.64, "alpha": 107.59, "beta": 104.72, "gamma": 97.42}, "sites": [["Mg", "2i", 0.0914, 0.8166, 0.3627], ["Mg", "2i", 0.1795, 0.6337, 0.7274], ["Mg", "2i", 0.2732, 0.4517, 0.0903], ["Mg", "2i", 0.3663, 0.2734, 0.4557], ["Mg", "2i", 0.4576, 0.0916, 0.8194], ["Fe", "1a", 0, 0, 0], ["O", "1f", 0.5, 0, 0.5], ["O", "2i", 0.0439, 0.9091, 0.6811], ["O", "2i", 0.1398, 0.7204, 0.0474], ["O", "2i", 0.2268, 0.544, 0.4089], ["O", "2i", 0.3167, 0.3613, 0.7717], ["O", "2i", 0.4219, 0.1867, 0.1406]], "relaxed_in": "r²SCAN+U (U = 2.5 eV on Fe)", "starting_structure": "a calculated one from the Alexandria database"}, "values": {"sites": {"Mg1": {"Vzz_1e21_V_per_m2": 0.19, "asymmetry": 0.6, "Vzz_axis": "at 79° to its shortest bond (to O)", "isotope": "25Mg", "quadrupole_coupling_size_MHz": 0.912, "highest_NQR_line_MHz": 0.258}, "Mg2": {"Vzz_1e21_V_per_m2": 0.41, "asymmetry": 0.83, "Vzz_axis": "towards a neighbouring O", "isotope": "25Mg", "quadrupole_coupling_size_MHz": 1.98, "highest_NQR_line_MHz": 0.538}, "Mg3": {"Vzz_1e21_V_per_m2": 0.33, "asymmetry": 0.4, "Vzz_axis": "towards a neighbouring O", "isotope": "25Mg", "quadrupole_coupling_size_MHz": 1.57, "highest_NQR_line_MHz": 0.456}, "Mg4": {"Vzz_1e21_V_per_m2": -0.25, "asymmetry": 0.65, "Vzz_axis": "towards a neighbouring O", "isotope": "25Mg", "quadrupole_coupling_size_MHz": 1.2, "highest_NQR_line_MHz": 0.337}, "Mg5": {"Vzz_1e21_V_per_m2": 0.28, "asymmetry": 0.43, "Vzz_axis": "at 22° to its shortest bond (to O)", "isotope": "25Mg", "quadrupole_coupling_size_MHz": 1.34, "highest_NQR_line_MHz": 0.39}, "Fe": {"Vzz_1e21_V_per_m2": 17.7, "asymmetry": 0.03}, "O1": {"Vzz_1e21_V_per_m2": -0.22, "asymmetry": 0.69, "isotope": "17O", "quadrupole_coupling_size_MHz": 0.137, "highest_NQR_line_MHz": 0.038}, "O2": {"Vzz_1e21_V_per_m2": 1.36, "asymmetry": 0.1, "isotope": "17O", "quadrupole_coupling_size_MHz": 0.843, "highest_NQR_line_MHz": 0.252}, "O3": {"Vzz_1e21_V_per_m2": 1.22, "asymmetry": 0.66, "isotope": "17O", "quadrupole_coupling_size_MHz": 0.755, "highest_NQR_line_MHz": 0.211}, "O4": {"Vzz_1e21_V_per_m2": -0.24, "asymmetry": 0.7, "isotope": "17O", "quadrupole_coupling_size_MHz": 0.151, "highest_NQR_line_MHz": 0.042}, "O5": {"Vzz_1e21_V_per_m2": -0.17, "asymmetry": 0.18, "isotope": "17O", "quadrupole_coupling_size_MHz": 0.105, "highest_NQR_line_MHz": 0.031}, "O6": {"Vzz_1e21_V_per_m2": 1.1, "asymmetry": 0.57, "isotope": "17O", "quadrupole_coupling_size_MHz": 0.678, "highest_NQR_line_MHz": 0.193}}}, "ground_state": {"method": "r²SCAN+U", "program": "dft", "energy_above_hull_meV_per_atom": 6, "magnetic_order": "ferromagnetic", "kind_of_order_is_decided_in_this_method": false}, "notes_on_the_results": {"notes": ["Where the asymmetry is near 1, Vzz's sign and axis say little.", "The remaining notes are on the crystal's structure and ground state.", "The lowest calculated mixture of competing phases rests on the fitted energy of Fe, with which that metal's compounds are usually off by 0.1 eV for each of its atoms, and seldom by over 0.3. Alloys and other metal-rich compounds of Fe are left out in r²SCAN+U, and one of them might lower the mixture.", "The magnetic order is undecided, since the lowest states are too close to rank with confidence.", "The electrons with a U may settle in several states, and this is the lowest that a search found in this cell."]}, "run_times": {"this_property": ["r²SCAN+U single point with electric field gradients (22 atoms, 210 k-points, spin-polarised): 42 s on 16 vCPUs (AMD EPYC)."]}}